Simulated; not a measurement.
{"formula": "C22H34CoN2O20Zn", "space_group": "P-1", "property": "band gap", "method": {"name": "HSE06, without phonons or spin–orbit coupling", "program": "dft", "known_error": "In our tests on 44 magnetic insulators of 3d metals, HSE06 missed the measured gap, mostly an edge of absorption, by 0.7 eV on average, and was usually too wide."}, "notes": ["The least direct gap is taken within one spin.", "Excitations within a partly filled d shell can absorb light far below this gap.", "Coordinates of k are in the reciprocal axes of the conventional cell.", "The remaining notes are on the crystal's structure and ground state.", "r²SCAN+U+rVV10 can choose the wrong magnetic order, or give one to a crystal that really has none."], "caution": "The crystal's structure or ground state is in some doubt; see the notes after the results.", "structure": {"cell": {"a": 7.009, "b": 10.473, "c": 10.41, "alpha": 111.1, "beta": 90.11, "gamma": 102.24}, "sites": [["N", "2i", 0.0189, 0.0188, 0.6435], ["H", "2i", 0.0404, 1.0059, 0.2745], ["H", "2i", 0.0883, 0.1899, 0.4916], ["H", "2i", 0.0857, 0.3238, 0.8329], ["H", "2i", 0.1346, 0.8215, 0.3277], ["H", "2i", 0.156, 0.0893, 0.6787], ["H", "2i", 0.1583, 0.85, 0.5763], ["H", "2i", 0.1632, 0.8074, 0.7957], ["H", "2i", 0.2633, 0.9942, 0.4335], ["H", "2i", 0.2635, 0.4049, 0.3325], ["H", "2i", 0.2676, 0.146, 0.1817], ["H", "2i", 0.2895, 0.9653, 0.8325], ["H", "2i", 0.3189, 0.398, 0.4757], ["H", "2i", 0.3255, -0.0036, 0.1524], ["H", "2i", 0.33, 0.7644, 0.9448], ["H", "2i", 0.4095, 0.5604, 0.2243], ["H", "2i", 0.4377, 0.2701, 0.5904], ["H", "2i", 0.4281, 0.6317, 0.4734], ["Zn", "1a", 0, 0, 0], ["Co", "1g", 0, 0.5, 0.5], ["C", "2i", 0.05, 0.8885, 0.5341], ["C", "2i", 0.1215, 0.919, 0.4091], ["C", "2i", 0.1201, 0.5301, 0.7358], ["C", "2i", 0.1664, 0.423, 0.9066], ["C", "2i", 0.1977, 0.5426, 0.8736], ["C", "2i", 0.207, 0.2975, 0.064], ["C", "2i", 0.2392, 0.4292, 0.0335], ["C", "2i", 0.3019, 0.6705, 0.9694], ["C", "2i", 0.346, 0.5566, 0.1278], ["C", "2i", 0.3771, 0.6779, 0.0966], ["C", "2i", 0.4937, 0.1867, 0.8082], ["O", "2i", 0.0239, 0.4125, 0.6524], ["O", "2i", 0.1095, 0.1863, 0.9725], ["O", "2i", 0.1505, 0.6359, 0.6993], ["O", "2i", 0.161, 0.9074, 0.8389], ["O", "2i", 0.216, 0.0441, 0.1622], ["O", "2i", 0.2599, 0.4541, 0.4338], ["O", "2i", 0.2807, 0.304, 0.1778], ["O", "2i", 0.3893, 0.1895, 0.7105], ["O", "2i", 0.4499, 0.2974, 0.5095], ["O", "2i", 0.4913, 0.0773, 0.8337]], "relaxed_in": "r²SCAN+U+rVV10 (U = 2.3 eV on Co)", "starting_structure": "a measured one from the Crystallography Open Database"}, "values": {"band_gap_eV": 4.28, "gap_type": "indirect", "valence_top_at": "zone-boundary point k = (0.5, −0.5, 0.5)", "conduction_bottom_at": "zone-boundary point k = (0.5, 0, 0)", "least_direct_gap_eV": 4.32, "least_direct_gap_at": "zone-boundary point k = (0.5, 0, −0.5)", "sizes_of_the_largest_moments_within_atomic_spheres_μB": {"Co": 2.62}}, "ground_state": {"method": "r²SCAN+U+rVV10", "program": "dft", "energy_above_hull_meV_per_atom": 106, "band_gap_eV": 3.33, "magnetic_order": "ferromagnetic", "kind_of_order_is_decided_in_this_method": false}, "notes_on_the_results": {"notes": ["Both edges belong to the minority spin.", "The remaining notes are on the crystal's structure and ground state.", "Its volume ends 5% smaller than in the measured structure from which it began. The calculation leaves out thermal and zero-point expansion.", "The magnetic order is undecided, since the lowest states are too close to rank with confidence. The spins lie 7.0 Å or more apart and hardly couple, so they would be paramagnetic at all but the lowest temperatures."]}, "run_times": {"this_property": ["HSE06 single point with band energies (80 atoms, 12 k-points, bands at 6 k-points, spin-polarised): 96 s on 32 vCPUs (AMD EPYC)."]}}